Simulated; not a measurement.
{"material": "amorphous SiO₂/largely crystalline HfO₂ with an oxide layer of 75% Sr and 25% Sc", "family": "dipole layers between amorphous silica and largely crystalline hafnia", "design": {"dopant": "Sc", "codopant": "Sr", "share": 75}, "added_cations_1e14_per_cm2": {"Sc": 1.81, "Sr": 5.44}, "method": "Learned potentials made this structure. NEP89 quenched the two films, and PET-MAD relaxed them, and then, with every mass set to 25 u, melted the middle of the stack at 5000 K, held it at 3200 K for 4.5 ps, cooled it to 1400 K in 9 ps and then to 100 K, and relaxed it. r²SCAN at 500 eV (PAW, Γ point, dipole correction) then relaxed it for up to 12 steps, towards 0.12 eV/Å. Atoms tagged 0 stayed where the potentials put them, and those tagged 2 moved as one body. The undoped stacks' and crystalline oxides' values were calculated beforehand in the DFT code, with the same PAW files. A threshold shift is the vacuum step of a blank, which is the same stack with a layer of HfO₂, less this stack's.", "check_against_measurements": "This method missed its check: for six elements, differences between mean shifts were 0.32 V off, where 0.25 was allowed and predicting no change gives 0.44. That supports a large change's direction, and not its size. The other quantities are unchecked. Measured with Sc alone, in other stacks: −0.05 V for a whole film of its oxide, with fixed charge taken out (Adachi et al., ECS Transactions 11(4), 157, 2007). Measured with Sr alone, in other stacks: the most negative of five caps of unknown dose (Kirsch et al., Applied Physics Letters, 2008), whose shifts were 0.25 to 0.6 V in size (Sivasubramani et al., VLSI Symposium 2007).", "limits": "There is no silicon channel, gate metal or fixed charge, and the layer was put at the interface by hand. The potentials have no explicit long-range electrostatics. PET-MAD's energies favour large dipoles more than r²SCAN's do, so it probably exaggerates differences between layers. The slab's free faces can set its gap. The melt's height is fixed by an assumed volume for each oxide, which the added thickness mostly repeats.", "note": "This is one small glass. Its step scatters from glass to glass by 0.6 to 1.2 V, depending on the layer, so only the mean of many is a prediction. A state's shares are as the DFT code divides it among the atoms, and another division would give other shares.", "zero_of_the_shifts": "The blank only adds HfO₂ to HfO₂, which should shift nothing, yet its vacuum step lies 0.26 ± 0.05 V from that of the stack with no layer, for an unknown cause. So the zero of these shifts is unsure by about that much, and those from the blank were mostly more negative than the measured ones.", "threshold_shift_of_all_cells_V": {"mean": -0.955, "standard_error": 0.077, "cells": 127, "mean_from_the_stack_with_no_layer": -0.691}, "r2SCAN": {"vacuum_step_hafnia_less_silica_eV": -0.832, "slab_gap_eV": 4.311, "highest_filled_state_shares": {"Si": 0.02, "O": 0.95, "Hf": 0.0, "Sc": 0.0, "Sr": 0.03}, "lowest_empty_state_shares": {"Si": 0.0, "O": 0.39, "Hf": 0.61, "Sc": 0.0, "Sr": 0.0}, "threshold_shift_V": -1.143, "largest_force_left_eV_per_angstrom": 0.066, "dopants": {"Sc": {"effective_coordination_number": 5.37, "oxygen_bond_angstrom": 2.093, "share_of_its_oxygens_on_Si": 0.1, "share_of_its_oxygens_on_Hf": 0.9}, "Sr": {"effective_coordination_number": 5.27, "oxygen_bond_angstrom": 2.522, "share_of_its_oxygens_on_Si": 0.46, "share_of_its_oxygens_on_Hf": 0.58}}, "Si_O_Si_bridges": 44, "oxygens_on_one_Si": 8, "O_O_bonds": 0}, "structure_from_the_learned_potentials": {"cell_angstrom": [10.5, 10.5, 29.0], "elements": "Si Si O O O Si O Si Si O O Si O O Si O O O O O O Si O O Si Si Si Si O O O Si O O O O Si O Si O O O O O Si O O O Si O O Si O Si O O Si O O O Si O Si O O O O O Si O Si O O O O Hf O Hf O Hf O O Hf O Hf Hf O O Hf O O O Hf O Hf O Hf O O O Hf O Hf O Hf Hf O Hf O O O O O O O O O O O O Hf O O O O Hf Hf O O Hf O O O Hf Hf Hf O Hf O O Hf O O O O Sc Sr O O O O Sr O O Sr Sr Sc Sr O Sr O", "tags": "01101100010001111011011010111101100111011111110010010011101000001100010021211111222212222112121221111122111221211121212122121212122221222111221111111111111111111", "positions_angstrom": [[5.265, 9.789, 6.166], [7.52, 5.792, 9.221], [5.164, 8.474, 11.739], [4.364, 3.748, 6.571], [8.504, 5.138, 10.372], [2.809, 6.53, 13.314], [2.082, 4.79, 7.222], [4.171, 7.804, 8.18], [0.012, 1.104, 6.893], [3.432, 3.409, 13.187], [4.382, 6.175, 7.899], [0.307, 8.926, 5.902], [2.952, 1.602, 7.376], [0.003, 0.521, 14.24], [9.031, 9.31, 10.798], [5.938, 2.746, 13.392], [9.588, 6.516, 13.302], [5.263, 8.869, 7.544], [9.782, 2.773, 10.419], [8.734, 0.22, 10.012], [6.665, 4.502, 8.692], [3.649, 8.226, 11.238], [1.803, 2.937, 9.106], [0.81, 10.486, 6.005], [8.661, 1.666, 10.727], [8.231, 9.89, 6.139], [5.766, 6.642, 14.199], [6.55, 7.702, 11.489], [4.098, 1.267, 11.955], [2.793, 9.46, 11.806], [0.596, 0.721, 8.392], [0.084, 5.341, 12.956], [1.34, 1.111, 12.116], [3.448, 6.298, 5.531], [4.139, 8.991, 5.24], [7.704, 8.808, 11.563], [2.753, 0.534, 11.477], [7.267, 2.388, 10.373], [2.056, 1.378, 8.709], [3.015, 6.827, 11.73], [9.419, 8.198, 9.707], [2.5, 7.926, 14.022], [6.619, 6.865, 10.08], [0.383, 5.047, 11.343], [9.954, 4.368, 10.235], [6.634, 5.538, 14.977], [1.498, 8.148, 5.111], [10.365, 4.466, 8.698], [10.394, 0.454, 12.671], [6.758, 9.815, 5.48], [2.825, 8.132, 7.321], [6.064, 3.242, 9.651], [8.307, 6.558, 7.991], [2.994, 7.885, 5.714], [3.791, 8.157, 9.661], [2.77, 0.575, 9.863], [4.661, 2.764, 12.403], [8.932, 0.849, 6.53], [10.208, 9.551, 11.878], [9.318, 9.075, 5.213], [3.603, 5.219, 6.791], [0.397, 2.699, 6.783], [4.455, 2.186, 7.178], [5.073, 0.924, 6.341], [5.146, 3.577, 10.962], [1.614, 5.481, 13.609], [5.297, 2.321, 8.577], [10.45, 8.149, 7.32], [1.056, 3.74, 7.892], [6.59, 6.674, 12.746], [9.045, 8.014, 8.15], [8.076, 9.159, 7.572], [2.192, 5.604, 23.829], [2.166, 9.94, 20.201], [9.187, 5.604, 23.826], [9.159, 8.503, 18.373], [7.549, 9.831, 18.122], [4.041, 5.781, 19.781], [9.971, 3.988, 13.599], [7.415, 0.519, 19.731], [9.18, 2.795, 23.886], [2.186, 0.354, 23.836], [0.438, 1.646, 23.464], [0.442, 0.392, 21.88], [9.256, 3.0, 18.408], [9.194, 9.483, 22.366], [9.192, 0.355, 23.837], [0.438, 3.118, 22.077], [3.939, 6.894, 23.462], [5.664, 4.437, 20.247], [4.033, 4.628, 18.103], [5.689, 8.044, 23.889], [7.504, 5.879, 19.588], [5.685, 0.354, 23.822], [3.521, 8.925, 15.377], [7.447, 0.387, 21.879], [2.19, 4.232, 22.358], [9.281, 4.483, 20.145], [2.165, 4.525, 20.136], [0.434, 7.337, 18.12], [5.776, 3.147, 18.557], [5.716, 9.715, 20.24], [9.185, 4.229, 22.36], [7.425, 5.64, 21.88], [0.377, 5.868, 19.656], [4.117, 0.433, 19.861], [9.025, 1.33, 12.292], [5.682, 4.234, 22.362], [2.192, 2.796, 23.886], [0.447, 9.894, 18.212], [2.189, 8.046, 23.888], [9.193, 7.02, 19.958], [2.514, 2.828, 16.349], [3.795, 9.933, 18.181], [7.444, 8.364, 22.077], [3.534, 2.042, 18.757], [5.685, 5.602, 23.84], [9.188, 9.698, 20.191], [3.927, 0.385, 21.874], [9.126, 1.714, 19.983], [5.69, 9.476, 22.359], [5.682, 2.794, 23.886], [9.623, 1.797, 16.775], [3.94, 8.361, 22.069], [0.828, 2.182, 18.889], [3.934, 1.645, 23.456], [2.174, 3.521, 18.218], [3.936, 3.108, 22.061], [7.475, 4.37, 18.231], [7.439, 6.894, 23.464], [0.442, 8.364, 22.067], [0.444, 5.642, 21.875], [7.432, 3.114, 22.067], [0.313, 0.548, 19.851], [0.442, 6.898, 23.458], [2.191, 9.482, 22.36], [3.944, 5.638, 21.878], [2.114, 8.563, 18.373], [7.43, 1.94, 18.214], [2.448, 7.093, 19.682], [7.435, 1.648, 23.458], [9.194, 8.044, 23.889], [0.352, 4.574, 18.02], [7.848, 7.045, 17.843], [5.489, 8.003, 14.98], [0.053, 0.061, 16.208], [5.749, 8.326, 17.621], [5.665, 6.868, 19.493], [5.32, 2.352, 16.758], [3.269, 7.746, 16.931], [2.136, 10.269, 16.023], [7.657, 4.328, 12.936], [4.262, 6.0, 13.879], [5.729, 1.716, 19.99], [4.572, 4.018, 15.294], [9.029, 6.639, 15.636], [3.651, 1.102, 16.803], [1.376, 2.751, 14.215], [9.361, 8.976, 16.31], [7.151, 0.883, 16.02], [4.833, 10.419, 15.696]]}, "structure_after_r2SCAN": {"cell_angstrom": [10.5, 10.5, 29.0], "elements": "Si Si O O O Si O Si Si O O Si O O Si O O O O O O Si O O Si Si Si Si O O O Si O O O O Si O Si O O O O O Si O O O Si O O Si O Si O O Si O O O Si O Si O O O O O Si O Si O O O O Hf O Hf O Hf O O Hf O Hf Hf O O Hf O O O Hf O Hf O Hf O O O Hf O Hf O Hf Hf O Hf O O O O O O O O O O O O Hf O O O O Hf Hf O O Hf O O O Hf Hf Hf O Hf O O Hf O O O O Sc Sr O O O O Sr O O Sr Sr Sc Sr O Sr O", "tags": "01101100010001111011011010111101100111011111110010010011101000001100010021211111222212222112121221111122111221211121212122121212122221222111221111111111111111111", "positions_angstrom": [[5.265, 9.789, 6.166], [7.551, 5.772, 9.223], [5.278, 8.449, 11.756], [4.364, 3.748, 6.571], [8.558, 5.14, 10.371], [3.054, 6.491, 13.388], [2.082, 4.79, 7.222], [4.171, 7.804, 8.18], [0.012, 1.104, 6.893], [3.525, 3.333, 13.288], [4.382, 6.175, 7.899], [0.307, 8.926, 5.902], [2.952, 1.602, 7.376], [0.071, 0.419, 14.329], [9.082, 9.295, 10.84], [6.061, 2.768, 13.263], [9.696, 6.345, 13.294], [5.263, 8.869, 7.544], [9.774, 2.76, 10.431], [8.71, 0.205, 10.09], [6.665, 4.502, 8.692], [3.756, 8.204, 11.268], [1.804, 2.937, 9.101], [0.81, 10.486, 6.005], [8.661, 1.658, 10.786], [8.231, 9.89, 6.139], [6.013, 6.47, 14.187], [6.64, 7.638, 11.502], [4.16, 1.26, 11.932], [2.885, 9.439, 11.808], [0.596, 0.721, 8.392], [0.289, 5.233, 13.004], [1.422, 1.085, 12.209], [3.448, 6.298, 5.531], [4.139, 8.991, 5.24], [7.811, 8.722, 11.644], [2.805, 0.518, 11.5], [7.272, 2.394, 10.399], [2.056, 1.378, 8.709], [3.205, 6.783, 11.794], [9.444, 8.222, 9.7], [2.904, 7.91, 14.108], [6.668, 6.87, 10.06], [0.472, 4.947, 11.367], [10.0, 4.349, 10.247], [6.922, 5.374, 14.93], [1.498, 8.148, 5.111], [10.365, 4.466, 8.698], [10.465, 0.455, 12.746], [6.758, 9.815, 5.48], [2.825, 8.132, 7.321], [6.063, 3.242, 9.658], [8.307, 6.558, 7.991], [2.994, 7.885, 5.714], [3.834, 8.142, 9.676], [2.745, 0.582, 9.884], [4.712, 2.767, 12.382], [8.932, 0.849, 6.53], [10.266, 9.573, 11.904], [9.318, 9.075, 5.213], [3.603, 5.219, 6.791], [0.397, 2.699, 6.783], [4.455, 2.186, 7.178], [5.073, 0.924, 6.341], [5.097, 3.583, 10.922], [1.787, 5.527, 13.652], [5.297, 2.321, 8.577], [10.45, 8.149, 7.32], [1.056, 3.74, 7.892], [6.703, 6.525, 12.679], [9.045, 8.014, 8.15], [8.076, 9.159, 7.572], [2.824, 5.414, 23.969], [2.781, 9.752, 20.343], [9.82, 5.414, 23.966], [9.76, 8.295, 18.501], [8.154, 9.658, 18.246], [4.671, 5.581, 19.934], [10.257, 3.872, 13.701], [8.032, 0.343, 19.861], [9.813, 2.604, 24.025], [2.819, 0.163, 23.975], [1.071, 1.455, 23.603], [1.075, 0.202, 22.02], [9.891, 2.833, 18.57], [9.827, 9.293, 22.506], [9.825, 0.165, 23.977], [1.07, 2.928, 22.217], [4.572, 6.704, 23.602], [6.314, 4.248, 20.37], [4.65, 4.462, 18.239], [6.322, 7.854, 24.029], [8.09, 5.687, 19.725], [6.318, 0.163, 23.962], [4.039, 8.84, 15.45], [8.08, 0.196, 22.019], [2.823, 4.041, 22.498], [9.902, 4.28, 20.294], [2.794, 4.354, 20.286], [1.056, 7.175, 18.366], [6.393, 2.978, 18.649], [6.323, 9.544, 20.357], [9.818, 4.039, 22.5], [8.058, 5.45, 22.02], [0.973, 5.669, 19.825], [4.734, 0.272, 19.996], [9.094, 1.347, 12.352], [6.315, 4.043, 22.502], [2.824, 2.606, 24.026], [1.079, 9.74, 18.292], [2.822, 7.856, 24.028], [9.765, 6.816, 20.092], [3.068, 2.691, 16.496], [4.353, 9.808, 18.298], [8.077, 8.174, 22.217], [4.179, 1.892, 18.877], [6.317, 5.412, 23.98], [9.822, 9.496, 20.311], [4.56, 0.194, 22.014], [9.748, 1.513, 20.109], [6.323, 9.285, 22.498], [6.315, 2.604, 24.026], [10.306, 1.654, 16.896], [4.573, 8.17, 22.209], [1.468, 2.009, 19.084], [4.567, 1.454, 23.596], [2.791, 3.354, 18.379], [4.569, 2.918, 22.201], [8.11, 4.204, 18.346], [8.071, 6.703, 23.604], [1.075, 8.174, 22.207], [1.077, 5.451, 22.015], [8.065, 2.924, 22.207], [0.933, 0.348, 19.979], [1.075, 6.707, 23.598], [2.824, 9.292, 22.5], [4.576, 5.447, 22.018], [2.713, 8.386, 18.562], [8.064, 1.773, 18.334], [3.142, 6.931, 19.83], [8.068, 1.457, 23.598], [9.827, 7.854, 24.029], [0.97, 4.398, 18.188], [8.408, 6.886, 17.963], [5.898, 7.841, 14.985], [0.627, -0.129, 16.286], [6.29, 8.192, 17.79], [6.276, 6.692, 19.63], [5.933, 2.225, 16.826], [3.766, 7.676, 17.001], [2.691, 10.293, 15.96], [7.919, 4.217, 12.93], [4.48, 5.87, 13.957], [6.353, 1.541, 20.087], [4.96, 3.811, 15.319], [9.21, 6.582, 15.617], [4.245, 0.971, 16.917], [1.592, 2.609, 14.523], [9.96, 8.761, 16.439], [7.796, 0.708, 16.181], [5.431, 10.242, 15.858]]}, "run_times": ["melt and quench of 2 cells with the learned potential PET-MAD, 64 runs (161 atoms): 1,983 to 5,101 s each on 4 vCPUs (AMD EPYC, Intel Xeon).", "r²SCAN relaxation, 127 runs (161 atoms): 94 to 748 s each on 16 vCPUs (AMD EPYC, Intel Xeon).", "HSE06 single point, 4 runs (161 atoms): 388 to 964 s each on 16 vCPUs (AMD EPYC, Intel Xeon)."]}